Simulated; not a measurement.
{"formula": "LaCoCu", "space_group": "P2_1/c", "property": "electric field gradients and quadrupole couplings", "method": {"name": "r²SCAN", "program": "dft", "known_error": "In our tests on 74 crystals, none a known magnet or with a U, 83 quadrupole couplings lay typically 10% from the measured ones, but small ones can be far off, and in four salts with nearly degenerate d orbitals Fe's Mössbauer splittings were mostly 1.6 to 3 times too large."}, "notes": ["The gradients are for atoms at rest. Vzz is the tensor's principal value of largest size. A coupling is the size of eQVzz/h, for the isotope's tabulated quadrupole moment Q (Stone, IAEA, INDC(NDS)-0833, 2021).", "The gradients are those of the magnetic state, whose order, uneven filling of the orbitals or slight distortion can give a site a gradient or an asymmetry that the structure's symmetry forbids. Where it makes a site's atoms differ, the largest is given. An NQR line leaves out the hyperfine field of that order, which would split it.", "The remaining notes are on the crystal's structure and ground state.", "r²SCAN puts the magnetic metals Cr, Fe and Co too low in energy beside many of their compounds, so one that has been made can seem unstable, most of all where that element is among its competing phases.", "r²SCAN can give a metal moments that are too large, or that the real one lacks, and can choose the wrong order."], "caution": "Some of these results are doubtful; see the notes after them.", "structure": {"cell": {"a": 5.927, "b": 5.499, "c": 7.59, "beta": 112.37}, "sites": [["La", "4e", 0.2061, 0.1156, 0.3805], ["Co", "4e", 0.1796, 0.602, 0.5333], ["Cu", "4e", 0.4005, 0.6015, 0.3086]], "relaxed_in": "r²SCAN", "starting_structure": "a calculated one from the Alexandria database"}, "values": {"sites": {"La": {"Vzz_1e21_V_per_m2": -6.68, "asymmetry": 0.81, "isotope": "139La", "quadrupole_coupling_size_MHz": 33.3, "highest_NQR_line_MHz": 6.63}, "Co": {"Vzz_1e21_V_per_m2": 2.44, "asymmetry": 0.16, "isotope": "59Co", "quadrupole_coupling_size_MHz": 24.7, "highest_NQR_line_MHz": 5.29}, "Cu": {"Vzz_1e21_V_per_m2": 4.78, "asymmetry": 0.35, "Vzz_axis": "at 87° to its shortest bond (to Co)", "isotope": "63Cu", "quadrupole_coupling_size_MHz": 25.4, "highest_NQR_line_MHz": 13.0}}}, "ground_state": {"method": "r²SCAN", "program": "dft", "energy_above_hull_meV_per_atom": 146, "magnetic_order": "antiferromagnetic"}, "notes_on_the_results": {"notes": ["By Löwdin's projections, Cu's d orbitals hold 9.72 electrons, and dxy + dx²−y² − (dxz + dyz)/2 − dz² is −0.01, with z along the axis of Vzz. These counts move charge from anions to cations, so they compare only between sites with like neighbours, and to about 0.03 electron. A positive imbalance makes Vzz more positive, but uneven p orbitals, which aren't counted, often outweigh it.", "At La and Co, a coarser mesh of k-points may change the gradient by up to a quarter, or by 0.04 × 10²¹ V/m² where it is small.", "Where the asymmetry is near 1, Vzz's sign and axis say little."]}, "run_times": {"this_property": ["r²SCAN single point with electric field gradients, 2 runs (12 atoms, spin-polarised): 3.1 min (864 k-points) and 4.3 min (420 k-points) on 16 vCPUs.", "r²SCAN single point (12 atoms, 420 k-points, spin-polarised): 5.1 min on 16 vCPUs (Intel Xeon).", "Together these used 3.3 vCPU-hours."]}}